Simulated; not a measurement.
{"formula": "Bi2MnTe4", "space_group": "R-3m", "property": "the elastic constants, and the bulk, shear and Young's moduli", "method": {"name": "small strains, starting from the crystal as relaxed in r²SCAN+D3", "program": "our DFT code", "run_in": "r²SCAN+D3", "as_run": ["Our DFT code strained the relaxed crystal, in r²SCAN+D3."], "by_quantity": ["bulk modulus: r²SCAN+D3, Hill's mean"], "in_general": "The cell is strained slightly along each independent direction, its atoms are relaxed, and the elastic constants are read from the stresses, in the ground state's own method and magnetic order. The moduli are Hill's means for a dense polycrystal at 0 K. They say how a perfect crystal gives at first, and nothing of when it yields or breaks. Our DFT code, VASP or ABINIT gives the forces and stresses, and our own scripts fit the constants to them. Outside our DFT code they also relax the atoms, and they correct VASP's stress for its cutoff."}, "notes": ["Our DFT code strained the relaxed crystal, in r²SCAN+D3."], "caution": "Some of these results are doubtful; see the notes after them.", "structure": {"cell": {"a": 4.307, "c": 41.698}, "sites": [["Bi", "6c", 0, 0, 0.4216], ["Mn", "3a", 0, 0, 0], ["Te", "6c", 0, 0, 0.1298], ["Te", "6c", 0, 0, 0.2963]], "relaxed_in": "r²SCAN+D3", "starting_structure": "a measured one from the Crystallography Open Database"}, "values": {"bulk_modulus_in_GPa": 32, "shear_modulus_in_GPa": 19, "Young's_modulus_in_GPa": 47}, "notes_on_the_results": {"notes": ["Elastic constants in GPa (atoms relaxed under strains of about 1%, x along a and y in the plane of a and b): C₁₁ = 70.7, C₁₂ = 23.0, C₁₃ = 18.9, C₃₃ = 37.0, C₄₄ = 18.1, C₁₄ = 6.3.", "A polycrystal, by Hill's mean: bulk modulus 31.6 GPa, shear modulus 18.6 GPa, Young's modulus 46.8 GPa, Poisson's ratio 0.25."], "on_the_method": {"caveats": ["D3's coefficients change steeply with this crystal's size, which may have given it a false cell, energy, modulus or magnetic order."]}}, "run_times": {"this_calculation": ["Our DFT code, r²SCAN+D3 relaxation in a fixed cell for the elastic constants, 5 runs (14 atoms, 169 k-points, spin-polarised): from 63 s (3 steps) to 2.3 min (6 steps) on 16 vCPUs (AMD EPYC), summing to 9.6 min.", "Our DFT code, r²SCAN+D3 single point for the elastic constants (14 atoms, 169 k-points, spin-polarised): 21 s on 16 vCPUs (Intel Xeon).", "Together these used 2.6 vCPU-hours."]}}